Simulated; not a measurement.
{"formula": "U3O8", "space_group": "Cmcm", "property": "electric field gradients and quadrupole couplings", "method": {"name": "r²SCAN+U (U = 1 eV on uranium)", "program": "dft", "known_error": "In our tests on 74 crystals, none a known magnet or with a U, 83 quadrupole couplings lay typically 10% from the measured ones, but small ones can be far off, and in four salts with nearly degenerate d orbitals Fe's Mössbauer splittings were mostly 1.6 to 3 times too large."}, "notes": ["The gradients are for atoms at rest. Vzz is the tensor's principal value of largest size. A coupling is the size of eQVzz/h, for the isotope's tabulated quadrupole moment Q (Stone, IAEA, INDC(NDS)-0833, 2021). A site's number counts its element's sites in the structure's order.", "Spin–orbit coupling is left out, which can move the gradients at and beside U. In our tests it moved some heavy elements' by next to nothing, and Bi's in Bi₂Se₃ by over half.", "The gradients are those of the magnetic state, whose order, uneven filling of the orbitals or slight distortion can give a site a gradient or an asymmetry that the structure's symmetry forbids. Where it makes a site's atoms differ, the largest is given. An NQR line leaves out the hyperfine field of that order, which would split it.", "The remaining notes are on the crystal's structure and ground state.", "The ground state's moments on uranium are the spins alone, without the orbital moments that spin–orbit coupling brings. The real moments on uranium, and their order, may be quite different, or they may vanish.", "In our tests on UO₂, CeO₂ and CeF₃, the gap in r²SCAN+U was about 1 to 3 eV too narrow (against the measured gaps in Chen and Kaltsoyannis, J. Phys. Chem. C 126, 11426, 2022; Lukens et al., Chemical Science, 2023; and Itoh et al., Journal of Luminescence, 2009).", "With spin–orbit coupling a gap in r²SCAN+U is usually too narrow, so it needn't be nearer the real one than the gap without.", "r²SCAN+U can choose the wrong magnetic order, or give one to a crystal that really has none."], "caution": "Some of these results are doubtful; see the notes after them.", "values": {"sites": {"U1": {"Vzz_1e21_V_per_m2": null}, "U2": {"Vzz_1e21_V_per_m2": null}, "U3": {"Vzz_1e21_V_per_m2": null}, "O1": {"Vzz_1e21_V_per_m2": 3.26, "asymmetry": 0.21, "Vzz_axis": "towards a neighbouring U", "isotope": "17O", "quadrupole_coupling_size_MHz": 2.02, "highest_NQR_line_MHz": 0.6}, "O2": {"Vzz_1e21_V_per_m2": -2.17, "asymmetry": 0.35, "Vzz_axis": "along c", "isotope": "17O", "quadrupole_coupling_size_MHz": 1.35, "highest_NQR_line_MHz": 0.394}, "O3": {"Vzz_1e21_V_per_m2": 3.99, "asymmetry": 0.22, "Vzz_axis": "along c (towards a neighbouring U)", "isotope": "17O", "quadrupole_coupling_size_MHz": 2.47, "highest_NQR_line_MHz": 0.734}, "O4": {"Vzz_1e21_V_per_m2": 1.55, "asymmetry": 0.84, "Vzz_axis": "at 14° to its shortest bond (to U)", "isotope": "17O", "quadrupole_coupling_size_MHz": 0.957, "highest_NQR_line_MHz": 0.26}, "O5": {"Vzz_1e21_V_per_m2": -1.96, "asymmetry": 0.45, "Vzz_axis": "along c", "isotope": "17O", "quadrupole_coupling_size_MHz": 1.22, "highest_NQR_line_MHz": 0.351}}}, "structure": {"cell": {"a": 7.084, "b": 11.513, "c": 8.336}, "sites": [["U", "4c", 0, 0.0113, 0.25], ["U", "4c", 0, 0.3332, 0.25], ["U", "4c", 0, 0.6509, 0.25], ["O", "4a", 0, 0, 0], ["O", "4c", 0, 0.8308, 0.25], ["O", "8f", 0, 0.3486, 0.5216], ["O", "8g", 0.1818, 0.1896, 0.25], ["O", "8g", 0.1826, 0.4779, 0.25]], "relaxed_in": "r²SCAN+U (U = 1 eV on uranium)", "starting_structure": "a measured one from the Crystallography Open Database"}, "ground_state": {"method": "r²SCAN+U", "program": "dft", "energy_above_hull_meV_per_atom": 0, "magnetic_order": "antiferromagnetic"}, "notes_on_the_results": {"notes": ["In 10²¹ V/m², Vzz comes out as +5.81 (asymmetry 0.08) at U1, −58.5 (asymmetry 0.34) at U2 and +41.9 (asymmetry 0.50) at U3. That isn't given as a value, since the f shell may be partly filled, and this calculation can't be relied on for which of its orbitals are filled.", "By Löwdin's projections, O1's p orbital along the axis of Vzz holds 1.47 electrons, and the two across it 1.62 each on average; O2's p orbital along the axis of Vzz holds 1.62 electrons, and the two across it 1.54 each on average; O3's p orbital along the axis of Vzz holds 1.45 electrons, and the two across it 1.60 each on average. These counts move charge from anions to cations, so they compare only between sites with like neighbours, and to about 0.03 electron. In our tests an imbalance of under 0.2 electron followed the gradient poorly.", "Where the asymmetry is near 1, Vzz's sign and axis say little.", "The remaining notes are on the crystal's structure and ground state.", "The electrons with a U may settle in several states, and this is the lowest that a search found in this cell.", "The ground state's band edges weren't searched for again with spin–orbit coupling, so its gap with that may be too wide."]}, "run_times": {"this_property": ["r²SCAN+U single point with electric field gradients (44 atoms, 64 k-points, spin-polarised): 93 s on 16 vCPUs (AMD EPYC).", "r²SCAN+U single point (44 atoms, 64 k-points, spin-polarised): 1.7 min on 16 vCPUs (AMD EPYC).", "Together these used 51 vCPU-minutes."]}}